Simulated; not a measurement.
{"formula": "TiMoTe3F", "space_group": "P3m1", "property": "magnetic ground state among collinear orders", "method": {"name": "r²SCAN+rVV10", "program": "dft", "known_error": "On insulators without a U in our tests, it told rightly whether a magnet has a net moment or is an antiferromagnet in 124 of 135, missed measured ordered moments by 0.4 μB on average, and gave an order to 9 of 22 that really have none. Its competing phases and elements may have used one too. Put on one zero, their energies agreed within 0.13 meV per atom in nine of ten, but about one magnetic run in fifty ended in another state."}, "notes": ["The moments are spins alone, and a site's is that within a sphere whose radius is about 0.4 of its atom's shortest bond.", "A label such as Te3 counts that element's sites, in the structure's order.", "The values with spin–orbit coupling rest on a further run, with no atom moved and the spins started along c. All the others leave it out.", "Without a U, the gap in r²SCAN+rVV10 of a compound with moments on an open d shell can be several times too narrow.", "With spin–orbit coupling a gap in r²SCAN+rVV10 is usually too narrow, so it needn't be nearer the real one than the gap without."], "caution": "Some of these results are doubtful; see the notes after them.", "values": {"magnetic_order": "ferromagnetic", "kind_of_order_is_decided_in_this_method": false, "net_moment_μB_per_formula_unit": 1.0, "magnetisation_T": 0.086, "site_moments_μB": {"Ti": 0.75, "Te3": -0.11}, "with_spin_orbit": {"sizes_of_spin_moments_μB": {"Ti": 0.75}, "net_spin_moment_μB_per_formula_unit": 1.0}, "without_it_on_the_same_k_points": {"sizes_of_spin_moments_μB": {"Ti": 0.75}, "net_spin_moment_μB_per_formula_unit": 1.0}, "list_of_orders": [{"order": "parallel spins", "energy_meV_per_magnetic_atom": 0}, {"order": "spins opposed in none of the Ti–Ti pairs at 3.48 Å, none at 6.02 Å and all at 12.89 Å", "energy_meV_per_magnetic_atom": 0.0}, {"order": "spins opposed in 1/3 of the Ti–Ti pairs at 3.48 Å, 2/3 at 6.02 Å and none at 12.89 Å (0.3 to 0.8 μB on Ti)", "energy_meV_per_magnetic_atom": 31}, {"order": "spins opposed in 2/3 of the Ti–Ti pairs at 3.48 Å, 1/3 at 6.02 Å and none at 12.89 Å (0.4 μB on Ti)", "energy_meV_per_magnetic_atom": 83}]}, "structure": {"cell": {"a": 3.475, "c": 12.886}, "sites": [["Ti", "1a", 0, 0, 0], ["Mo", "1b", "1/3", "2/3", 0.4371], ["Te", "1a", 0, 0, 0.2966], ["Te", "1a", 0, 0, 0.5787], ["Te", "1b", "1/3", "2/3", 0.8548], ["F", "1b", "1/3", "2/3", 0.0824]], "relaxed_in": "r²SCAN+rVV10", "starting_structure": "a calculated one, made by putting other elements into a structure from the Materials Project or the Crystallography Open Database and relaxing it with the learned potential PET-OMat"}, "ground_state": {"method": "r²SCAN+rVV10", "program": "dft", "energy_above_hull_meV_per_atom": 229}, "notes_on_the_results": {"notes": ["By their coarse meshes of k-points, the list's energies can be several meV off.", "The crystal's relaxation moved far from the starting structure.", "The magnetic order is undecided, since the lowest states are too close to rank with confidence. One of them has opposed spins and no net moment, and the values are for another.", "This is the lowest state found from ten collinear starts. The list's distances and energies, per Ti, are from rougher runs with fewer k-points, on the structure relaxed from parallel spins. With the full k-points, and relaxed only where that promised a gain, the best other state lies within 0.1 meV per Ti of it. The list leaves out further states, from +84 up."]}}